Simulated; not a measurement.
{"formula": "CoNi5Pt2", "space_group": "I4/mmm", "property": "Bader charges", "method": {"name": "r²SCAN, with Bader's analysis of the density", "program": "our DFT code", "known_error": "In our tests on over 100 crystals, our DFT code's and VASP's mean charges of an element differed by 0.01 e in the median, and by about 0.3 e at most, in perchlorates, where our DFT code's match a calculation with all the electrons."}, "notes": ["Sites are numbered by element in the order of the structure's list, and are given only where an element's atoms differ by 0.05 e or more.", "A Bader charge is not an oxidation state: in a salt it's usually smaller, and in an alloy it also counts how the atoms share the space.", "Our own script averages the atoms' charges, and gives any maximum of the density on a bond between two like atoms of a non-metal or metalloid to those atoms.", "Electrons between the atoms, as in an electride, count as an atom's unless the density has a maximum there.", "The values leave out spin–orbit coupling.", "The remaining notes are on the crystal's structure and ground state.", "r²SCAN puts the magnetic metals Cr, Fe and Co too low in energy beside many of their compounds, so one that has been made can seem unstable, most of all where that element is among its competing phases.", "r²SCAN can give a metal moments that are too large, or that the real one lacks, and can choose the wrong order."], "structure": {"cell": {"a": 3.745, "c": 13.607}, "sites": [["Co", "2a", 0, 0, 0], ["Ni", "2b", 0, 0, 0.5], ["Ni", "8g", 0, 0.5, 0.1145], ["Pt", "4e", 0, 0, 0.2503]], "relaxed_in": "r²SCAN", "starting_structure": "a calculated one from the Alexandria database"}, "values": {"mean_charges_e": {"Co": 0.25, "Ni": 0.12, "Pt": -0.41}, "charges_of_unlike_sites_e": {"Ni1": -0.07, "Ni2": 0.16}, "mean_basin_volumes_Å3": {"Co": 10.7, "Ni": 10.6, "Pt": 15.9}}, "ground_state": {"method": "r²SCAN", "program": "our DFT code", "energy_above_hull_meV_per_atom": 57, "magnetic_order": "ferromagnetic"}, "run_times": {"this_property": ["Our DFT code, r²SCAN single point with Bader charges (8 atoms, 1,024 k-points, spin-polarised): 2.1 min on 4 vCPUs (Intel Xeon)."]}}